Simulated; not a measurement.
{"formula": "Co2Rh4Pt3", "space_group": "C2/m", "property": "Bader charges", "method": {"name": "r²SCAN, with Bader's analysis of the density", "program": "our DFT code", "known_error": "In our tests on over 100 crystals, our DFT code's and VASP's mean charges of an element differed by 0.01 e in the median, and by about 0.3 e at most, in perchlorates, where our DFT code's match a calculation with all the electrons."}, "notes": ["Sites are numbered by element in the order of the structure's list, and are given only where an element's atoms differ by 0.05 e or more.", "A Bader charge is not an oxidation state: in a salt it's usually smaller, and in an alloy it also counts how the atoms share the space.", "Our own script averages the atoms' charges, and gives any maximum of the density on a bond between two like atoms of a non-metal or metalloid to those atoms.", "Electrons between the atoms, as in an electride, count as an atom's unless the density has a maximum there.", "The values leave out spin–orbit coupling.", "The remaining notes are on the crystal's structure and ground state.", "r²SCAN puts the magnetic metals Cr, Fe and Co too low in energy beside many of their compounds, so one that has been made can seem unstable, most of all where that element is among its competing phases.", "r²SCAN can give a metal moments that are too large, or that the real one lacks, and can choose the wrong order."], "structure": {"cell": {"a": 11.387, "b": 3.829, "c": 6.004, "beta": 108.22}, "sites": [["Co", "4i", 0.3276, 0, 0.9976], ["Rh", "4i", 0.2218, 0, 0.3249], ["Rh", "4i", 0.4426, 0, 0.6718], ["Pt", "2a", 0, 0, 0], ["Pt", "4i", 0.115, 0, 0.6737]], "relaxed_in": "r²SCAN", "starting_structure": "a calculated one from the Alexandria database"}, "values": {"mean_charges_e": {"Co": 0.56, "Rh": 0.02, "Pt": -0.4}, "charges_of_unlike_sites_e": {"Rh1": -0.01, "Rh2": 0.06}, "mean_basin_volumes_Å3": {"Co": 10.1, "Rh": 13.9, "Pt": 16.2}}, "ground_state": {"method": "r²SCAN", "program": "our DFT code", "energy_above_hull_meV_per_atom": 37, "magnetic_order": "ferromagnetic"}, "run_times": {"this_property": ["Our DFT code, r²SCAN single point with Bader charges (9 atoms, 864 k-points, spin-polarised): 76 s on 16 vCPUs (AMD EPYC)."]}}